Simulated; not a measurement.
{"step": "cyclo[CH(SiH3)CHCHCHCH]* → (Cp)* + SiH3*", "abbreviations": {"Cp": "cyclopentadienyl, C5H5"}, "face": "TiSi(210)", "about": "Part of a network of reactions for the thermal atomic layer deposition of TiSi on itself. The slab was cut from the crystal at rev-vdW-DF2's lattice (a = 6.520, b = 3.632, c = 4.994 Å), and is 8.2 Å thick, with its lowest 56% of atoms held and Si outermost. In rev-vdW-DF2 it had the lowest surface energy of 38 endings of 9 low-index faces that aren't polar, each in its smallest cell, at chemical potentials midway between those of the film's equilibria with its two neighbouring solids. In rev-vdW-DF2's tests of this slab with Cl, CO and an adatom, a finer k-mesh than the energies' moved an energy of adsorption by up to 0.005 eV (0.3%), a wider cell (where the site was the same) by 0.006 eV (0.4%), and more held layers by 0.03 eV (1.6%), where the percentages are of those energies' mean size.", "method": "Plane-wave PAW DFT in our DFT code. rev-vdW-DF2 made the structures and vibrations, from starts that learned potentials proposed, and r²SCAN+rVV10, optB88-vdW and RPBE are single points on those structures. optB88-vdW is close kin to rev-vdW-DF2, so their agreement shows little, and RPBE has no dispersion, so it binds large fragments too weakly. A star marks what is adsorbed. Each fragment is alone in its cell on a clean face, where a film that grows is crowded and rough. Energies are electronic, with no zero-point energy unless they say so. The slab is Ti32Si32, with its lowest 36 atoms held, in a cell of 0.97 nm² by 25 Å, with a dipole correction. Its k-mesh is 2×2 shifted for structures and 3×3 shifted for energies, which are extrapolated from a Gaussian smearing of 0.2 eV. Each energy had a search for lower electronic states. rev-vdW-DF2's also tested for a magnet, and the other methods have spin only where it found one. Wavenumbers are with the slab held still, so by the reduced mass the stretch of a bond to one of its atoms is too low, by up to about half where that atom is much the lighter. Reactants and products are each at their lowest found, and apart, from runs that aren't among those timed here. For a metal complex that any cycle doses, a whole silane, H2, O2, O3 and N2O, that is only among the forms in which it lands from the gas. Free molecules and solids were relaxed in rev-vdW-DF2 too, in cells and meshes of their own, and each method has one cutoff for them and the slab. Atoms count as bonded within 1.22 times the sum of their covalent radii plus 0.1 Å, and hollows of different stacking aren't told apart.", "search": "The learned potential PET-MAD began 18 scans and 40 guesses with the bonds half made, and refined the lowest, which it also tried at 24 other places. Another learned potential climbed from 32 copies of the lowest tops. DFT tried 4 of the lowest paths, and a lower one may exist. Moves between sites and conformers are taken to be faster than the step. One calculator jumped between all these structures, which is the likely cause of any warning on its trajectory's energy.", "known_errors": ["Against 15 barriers of small molecules on Ru, Rh, Ir and NiAl, derived from measurements (three are those of functionals that match molecular beams, one of them RPBE), the mean absolute error was 0.41 eV (46% of the mean size) in rev-vdW-DF2, 0.50 (55%) in r²SCAN+rVV10, 0.35 (39%) in optB88-vdW and 0.16 (18%) in RPBE. On average rev-vdW-DF2 put the 7 from the gas 0.56 eV (77%) too low, the 5 splittings on the surface 0.29 eV (31%) too low and the 3 recombinations 0.28 eV (22%) too high. In rev-vdW-DF2, 29 differences between them of over 0.2 eV (0.87 on average) were 58% off, and 86% had the right sign. So rev-vdW-DF2 missed our pass mark (0.2 eV and 25%, with differences under 50% off and 85% right in sign). RPBE met it. Trends between faces are barely tested. No measured case had a halogen, a precursor or a large ligand, or was on Mo or a silicide.", "A random 162 steps were searched again on PET-MAD alone, about three times as hard and from another seed. In rev-vdW-DF2 its top was over 0.1 eV lower (about 14% of a typical barrier) in 24, and that much higher in 11. Only 10 of the lower ones were converged saddles that lead to the products, and those were at most 0.5 eV lower.", "As a test of the program alone, VASP made r²SCAN+rVV10 single points on the same structures for 1099 steps of smaller fragments without spin. Its barriers differed from our DFT code's by a mean 0.004 eV (0.6% of their mean size), and by at most 0.03."], "outcome": "The top is a saddle that was converged on DFT's forces, with a negative curvature along its mode. DFT relaxations from its two sides gave the structures before and after it. Those could stop at 0.05 eV/Å, so either may be a shelf and no true minimum.", "top_above_the_reactants_eV": {"rev-vdW-DF2": 0.43, "r²SCAN+rVV10": 0.46, "optB88-vdW": 0.4, "RPBE": 0.38, "range": "0.08 eV, 19% of their mean size (0.06 eV without RPBE)"}, "top_above_the_free_molecule_eV": {"rev-vdW-DF2": -1.28, "r²SCAN+rVV10": -1.31, "optB88-vdW": -1.22, "RPBE": 0.04, "range": "1.35 eV, 140% of their mean size (0.09 eV without RPBE)", "signs": "differ, but only by RPBE's"}, "reaction_energy_eV": {"rev-vdW-DF2": -0.65, "r²SCAN+rVV10": -0.62, "optB88-vdW": -0.63, "RPBE": -0.61, "range": "0.04 eV, 6% of their mean size (0.03 eV without RPBE)", "signs": "agree"}, "rates": {"about": "By transition-state theory, at kT/h over the highest in free energy of the top and the two sides, with no tunnelling, diffusion or count of equivalent paths. Where two fragments meet, a constant is per site, and is to be multiplied by both coverages. The adsorbate's atoms vibrate harmonically on a rigid slab, with imaginary modes and those under 50 cm⁻¹ raised to that, which understates the entropy of what is loosely bound.", "°C": [200, 300, 400], "forward": {"rev-vdW-DF2_zero_point_change_to_the_top_eV": -0.06, "rev-vdW-DF2_prefactor_over_the_top_at_300_°C_per_s": "1.7e+13", "log10_rate_constant_per_s": {"rev-vdW-DF2": [9.2, 10.0, 10.5], "r²SCAN+rVV10": [8.9, 9.7, 10.3], "optB88-vdW": [9.5, 10.2, 10.7], "RPBE": [9.7, 10.4, 10.9], "range": [0.8, 0.7, 0.6], "range_without_RPBE": [0.6, 0.5, 0.4]}}, "backward": {"rev-vdW-DF2_zero_point_change_to_the_top_eV": -0.08, "rev-vdW-DF2_prefactor_over_the_top_at_300_°C_per_s": "1.5e+13", "log10_rate_constant_per_s": {"rev-vdW-DF2": [2.5, 4.4, 5.7], "r²SCAN+rVV10": [2.4, 4.3, 5.7], "optB88-vdW": [2.9, 4.8, 6.1], "RPBE": [3.4, 5.2, 6.4], "range": [1.0, 0.9, 0.7], "range_without_RPBE": [0.5, 0.5, 0.4]}}, "from_the_gas": {"about": "Of an ideal gas that is trapped at every collision, and then either leaves or takes this step, on 15 sites a nm².", "collisions_per_site_and_s_at_10_Pa": [8200.0, 7500.0, 6900.0], "log10_chance_per_collision": {"rev-vdW-DF2": [0.0, 0.0, 0.0], "r²SCAN+rVV10": [0.0, 0.0, 0.0], "optB88-vdW": [0.0, 0.0, 0.0], "RPBE": [-5.6, -5.5, -5.4], "range": [5.6, 5.5, 5.4], "range_without_RPBE": [0.0, 0.0, 0.0]}}}, "in_rev-vdW-DF2": {"apart": {"cyclo[CH(SiH3)CHCHCHCH]*": "Si to 1 Si and 2 Ti; H to 1 Ti (×2); C to 1 Ti", "(Cp)*": "C to 1 Ti (×5)", "SiH3*": "Si to 1 Si and 2 Ti; H to 1 Ti (×2)"}, "along_the_path": {"before": {"eV_against_the_top_on_the_structures_mesh": -0.41, "parting_Si1–C5_Å": 2.0, "bonded": "Si to 1 Si and 2 Ti; H to 1 Ti (×2); C to 1 Ti"}, "top": {"eV_against_the_top_on_the_structures_mesh": 0.0, "parting_Si1–C5_Å": 2.96, "bonded": "Si to 1 Si and 2 Ti; H to 1 Ti (×2); C to 1 Ti"}, "after": {"eV_against_the_top_on_the_structures_mesh": -0.99, "parting_Si1–C5_Å": 3.55, "bonded": "Si to 1 Si and 2 Ti; H to 1 Ti (×2); C to 1 Ti (×5)"}}, "at_the_top": {"bonds_to_the_slab_Å": {"Si1–Si(s)": [2.41], "Si1–Ti(s)": [2.59, 2.63], "H3–Ti(s)": [1.9], "H4–Ti(s)": [2.02], "C11–Ti(s)": [2.3]}, "own_bonds_Å": {"Si1–H2": 1.49, "Si1–H3": 1.6, "Si1–H4": 1.58, "C5–C7": 1.43, "C7–C9": 1.39, "C9–C11": 1.45, "C5–C13": 1.4, "C11–C13": 1.43}, "bader_charge_e": -0.74, "bader_charges_e": {"Si1": 1.61, "C5": -0.1, "C7": -0.05, "C9": -0.08, "C11": -0.29, "C13": -0.07}, "work_function_eV": {"clean": 4.59, "with_it": 4.58}, "d_band_centre_of_the_bonded_atoms_when_clean_eV": 1.03, "largest_move_of_a_slab_atom_Å": 0.25, "wavenumbers_cm-1": "34i 60 75 103 142 157 201 222 276 385 486 561 582 594 652 671 713 733 811 813 834 867 968 992 1039 1050 1096 1108 1227 1269 1305 1335 1400 1435 1490 1640 2173 2972 3105 3114 3125 3133", "structure_Å": "Si1 0.00 0.00 1.46; H2 0.71 0.03 2.77; H3 -0.25 1.54 1.12; H4 -0.96 -1.25 1.59; C5 -1.73 1.42 3.39; H6 -1.38 0.57 3.98; C7 -1.15 2.72 3.37; H8 -0.21 3.01 3.86; C9 -1.97 3.56 2.63; H10 -1.86 4.64 2.51; C11 -3.09 2.78 2.13; H12 -4.08 3.22 1.91; C13 -2.93 1.46 2.66; H14 -3.65 0.65 2.57; Ti(s) -0.09 1.31 -0.76; Ti(s) -0.73 -1.76 -0.35; Si(s) 1.69 -0.84 -0.04; Ti(s) -3.00 2.67 -0.17"}}, "run_times": ["a search for a fragment's poses with the learned potential PET-MAD (78 atoms): 750 s on 16 vCPUs (AMD EPYC).", "a search for a step's saddles with the learned potential PET-MAD (78 atoms): 812 s on 16 vCPUs (AMD EPYC).", "rev-vdW-DF2 search for a saddle and its ends in our DFT code, with the learned potential PET-MAD choosing the steps, 2 runs (78 atoms): 264 to 1,162 s each on 16 vCPUs (AMD EPYC, Intel Xeon).", "rev-vdW-DF2 relaxation of a slab in our DFT code (64 atoms): 52 s on 16 vCPUs (Intel Xeon).", "rev-vdW-DF2 single point on a slab in our DFT code, with a search for lower electronic states, 3 runs (64 to 78 atoms): 60 to 580 s each on 16 vCPUs (AMD EPYC, Intel Xeon).", "r²SCAN+rVV10 single point on a slab in our DFT code, with a search for lower electronic states, 2 runs (64 to 78 atoms): 165 to 346 s each on 16 vCPUs (Intel Xeon).", "optB88-vdW single point on a slab in our DFT code, with a search for lower electronic states, 2 runs (64 to 78 atoms): 36 to 72 s each on 16 vCPUs (AMD EPYC, Intel Xeon).", "RPBE single point on a slab in our DFT code, with a search for lower electronic states, 2 runs (64 to 78 atoms): 32 to 51 s each on 16 vCPUs (Intel Xeon).", "searches for saddles and their ends with a learned potential, and not DFT (78 atoms): 33 s on one shared H100.", "rev-vdW-DF2 force constants of an adsorbate by finite differences in our DFT code, 3 runs (78 atoms): 347 to 460 s each on 16 vCPUs (AMD EPYC, Intel Xeon)."]}